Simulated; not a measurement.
{"formula": "Ti5Co4Pt", "space_group": "P4/mmm", "property": "relaxed structure and formation energy", "method": {"name": "r²SCAN", "program": "dft", "known_error": "On magnetic metals in our tests, it missed measured formation enthalpies by 0.08 eV per atom and volumes by 2% on average. Its competing phases and elements may have used any of our builds. Put on one zero, their energies agreed within 0.13 meV per atom in nine of ten, but about one magnetic run in fifty ended in another state."}, "notes": ["A learned potential took the relaxation's first steps, and DFT finished it. No distortion of lower symmetry was looked for, except any that an order of spins or orbitals brings, so the crystal may be unstable against one.", "The values with spin–orbit coupling rest on a further run, with no atom moved and the spins started along c. All the others leave it out.", "The hull is built from a list of measured and predicted phases of these elements, in the same method. Most of those were relaxed by a learned potential and then loosely by DFT, which in a few left the potential's cell as it was.", "In our tests the cohesive energies of 22 transition metals missed by 0.4 eV per atom on average, and a compound carries its elements' errors in proportion.", "The states at the Fermi level are averaged over about 0.1 eV.", "A label such as Ti1 counts that element's sites, in the structure's order.", "The formation energy is relative to ω-Ti (lower in r²SCAN than its usual form), ferromagnetic fcc Co (lower in r²SCAN than its usual form) and fcc Pt.", "Our list of phases has no other structure of this formula, so none was compared.", "r²SCAN puts the magnetic metals Cr, Fe and Co too low in energy beside many of their compounds, so one that has been made can seem unstable, most of all where that element is among its competing phases. In our tests, the formation energies of CoSb, Co₂P, Zr₂Co, HfCo₂, FeGe, FeSi and Cr₃Si lay about 0.1 to 0.2 eV per atom above measured ones, but those of Pt's alloys with Cr or Fe (CrPt₃, FePt, FePt₃ and Fe₃Pt) lay about as far below.", "r²SCAN can give a metal moments that are too large, or that the real one lacks, and can choose the wrong order."], "values": {"formation_energy_eV_per_atom": -0.498, "energy_above_hull_meV_per_atom": 30, "cohesive_energy_eV_per_atom": 5.3, "band_gap_eV": 0.0, "states_at_fermi_level_per_eV_per_atom": 0.77, "unenhanced_sommerfeld_coefficient_mJ_per_K2_per_mol_of_atoms": 1.82, "density_g_per_cm3": 8.05, "volume_Å3_per_atom": 13.83, "magnetic_order": "antiferromagnetic", "kind_of_order_is_decided_in_this_method": true, "net_moment_μB_per_formula_unit": 0.0, "formation_energy_with_spin_orbit_eV_per_atom": -0.496, "band_gap_with_spin_orbit_eV": 0.0, "states_at_fermi_level_with_spin_orbit_per_eV_per_atom": 0.8, "dimensions_of_bonding": 3, "is_polar": false, "nearest_neighbours_Å": {"Ti–Co": 2.59, "Ti–Pt": 2.73}, "neighbours": {"Ti1": "8 Co at 2.59 Å and 6 Ti (2 at 2.97 and 4 at 3.01 Å)", "Ti2": "8 Co (4 at 2.59 and 4 at 2.60 Å) and 6 Ti (2 at 2.97 and 4 at 3.01 Å)", "Ti3": "4 Co at 2.60 Å, 4 Pt at 2.73 Å and 6 Ti (1 at 2.97, 4 at 3.01 and 1 at 3.44 Å)", "Co1": "8 Ti (4 at 2.59 and 4 at 2.60 Å) and 6 Co (1 at 2.95, 1 at 2.97 and 4 at 3.01 Å)", "Co2": "8 Ti (4 at 2.59 and 4 at 2.60 Å) and 5 Co (1 at 2.97 and 4 at 3.01 Å)", "Pt": "8 Ti at 2.73 Å and 4 Pt at 3.01 Å"}, "shortest_distances_of_other_pairs_Å": {"Co–Pt": 3.21}, "lowest_mixture_of_other_formulas": [{"formula": "TiCo", "space_group": "Pm-3m", "share_of_atoms": 0.8, "formation_energy_eV_per_atom": -0.408, "structure_is_from": "the Materials Project"}, {"formula": "TiPt", "space_group": "P2_1/m", "share_of_atoms": 0.2, "formation_energy_eV_per_atom": -1.005, "structure_is_by_analogy": true}], "energy_above_that_mixture_meV_per_atom": 30}, "structure": {"cell": {"a": 3.005, "c": 15.316}, "sites": [["Ti", "1a", 0, 0, 0], ["Ti", "2g", 0, 0, 0.1937], ["Ti", "2g", 0, 0, 0.3877], ["Co", "2h", 0.5, 0.5, 0.0964], ["Co", "2h", 0.5, 0.5, 0.2904], ["Pt", "1d", 0.5, 0.5, 0.5]], "relaxed_in": "r²SCAN", "before_relaxation": {"source": "a calculated one from the Alexandria database", "space_group": "P4/mmm", "cell": {"a": 2.891, "c": 16.303}, "sites": [["Ti", "1a", 0, 0, 0], ["Ti", "2g", 0, 0, 0.1902], ["Ti", "2g", 0, 0, 0.3823], ["Co", "2h", 0.5, 0.5, 0.0953], ["Co", "2h", 0.5, 0.5, 0.2825], ["Pt", "1d", 0.5, 0.5, 0.5]]}}, "run_times": {"relaxation_and_ground_state": ["The learned potential PET-OMat, first guess at the structure, which DFT may not use (10 atoms): 9 s on 4 vCPUs (AMD EPYC).", "r²SCAN single point, 20 runs: from 18 s (10 atoms, 64 k-points, spin-polarised) to 77 s (20 atoms, 128 k-points, spin-polarised, light settings) on 4 vCPUs (Intel Xeon), summing to 17 min.", "r²SCAN single point, 11 runs (spin-polarised): from 8 s (10 atoms, 676 k-points) to 49 s (20 atoms, 338 k-points) on 16 vCPUs, summing to 4.7 min.", "r²SCAN relaxation, 3 runs (spin-polarised): from 31 s (20 atoms, 144 k-points, 6 steps) to 89 s (20 atoms, 144 k-points, 11 steps) on 16 vCPUs, summing to 2.5 min.", "r²SCAN single point with band energies (20 atoms, 338 k-points, bands at 126 k-points, spin-polarised): 40 s on 16 vCPUs (AMD EPYC).", "r²SCAN single point with density of states (20 atoms, 98 k-points, 784-point k-mesh for the density of states, spin-polarised): 39 s on 16 vCPUs (AMD EPYC).", "r²SCAN+SOC single point with density of states (20 atoms, 98 k-points, 784-point k-mesh for the density of states): 5.5 min on 16 vCPUs (Intel Xeon).", "Together these used 4.9 vCPU-hours."]}}